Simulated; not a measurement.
{"formula": "C5H8N10", "space_group": "P2_1", "property": "spin–orbit splittings at the band edges", "method": {"name": "r²SCAN with spin–orbit coupling", "program": "dft", "known_error": "In our tests on 11 semiconductors with no atom heavier than tellurium, r²SCAN's split-off energies were typically 5% under the measured ones (in Carrier and Wei, arXiv:cond-mat/0403409), while its gaps are usually too narrow, and its spin splittings have had only one test against measurement (Sakano et al., arXiv:1205.3005)."}, "notes": ["The bands, and so the gap, were made self-consistent with spin–orbit coupling, with no atom moved.", "Coordinates of k are in the reciprocal axes of the conventional cell.", "The remaining notes are on the crystal's structure and ground state.", "In a crystal of molecules, the gap in r²SCAN+rVV10 was typically 35 to 45% narrower than by G₀W₀ in our tests."], "caution": "The crystal's structure or ground state is in some doubt; see the notes after the results.", "structure": {"cell": {"a": 3.537, "b": 15.835, "c": 8.249, "beta": 102.4}, "sites": [["C", "2a", 0.0185, 0, 0.0602], ["C", "2a", 0.1055, 0.3172, 0.101], ["C", "2a", 0.13, 0.2141, 0.596], ["C", "2a", 0.1938, 0.4756, 0.0968], ["C", "2a", 0.2503, 0.3952, 0.1685], ["H", "2a", 0.0911, 0.884, 0.3076], ["H", "2a", 0.1227, 0.0907, 0.5241], ["H", "2a", 0.0989, 0.6678, 0.7439], ["H", "2a", 0.2122, 0.7998, 0.5538], ["H", "2a", 0.2275, 0.4056, 0.5808], ["H", "2a", 0.4414, 0.6152, 0.6819], ["H", "2a", 0.4654, 0.2528, 0.8103], ["H", "2a", 0.4868, 0.1435, 0.7729], ["N", "2a", 0.0201, 0.754, 0.9574], ["N", "2a", -0.0099, 0.148, 0.5002], ["N", "2a", 0.0094, 0.2916, 0.5462], ["N", "2a", 0.1379, 0.3601, 0.6511], ["N", "2a", 0.1936, 0.0187, 0.1905], ["N", "2a", 0.2562, 0.6648, 0.6541], ["N", "2a", 0.3872, 0.5305, 0.2095], ["N", "2a", 0.3848, 0.2026, 0.7364], ["N", "2a", 0.4475, 0.9865, 0.6579], ["N", "2a", 0.4757, 0.4046, 0.3218]], "relaxed_in": "r²SCAN+rVV10", "starting_structure": "a measured one from the Crystallography Open Database"}, "values": {"r²SCAN_gap_without_the_coupling_eV": 3.48, "r²SCAN_gap_with_the_coupling_eV": 3.48, "valence_top_at": "near k = (0.44, 0, −0.5)", "conduction_bottom_at": "zone-boundary point k = (0.5, 0, 0)", "valence_spin_splitting_meV": 0, "valence_spin_splitting_coefficient_α_eV_Å": "under 0.05", "conduction_spin_splitting_meV": 0, "conduction_spin_splitting_coefficient_α_eV_Å": "under 0.05"}, "ground_state": {"method": "r²SCAN+rVV10", "program": "dft", "energy_above_hull_meV_per_atom": 290, "magnetic_order": "none"}, "notes_on_the_results": {"notes": ["Without the coupling, neither edge is a threefold level that lies clear of the other bands, so no split-off energy is given.", "Spins at the valence edge: the band's two branches lie within 1 meV of each other. Near the zone-boundary point k = (0.5, 0, −0.5) they have no splitting that is linear in k, or one with a coefficient under 0.05 eV Å.", "Spins at the conduction edge: the band's two branches lie within 1 meV of each other. Near the zone-boundary point k = (0.5, 0, 0) they have no splitting that is linear in k, or one with a coefficient under 0.05 eV Å.", "The remaining notes are on the crystal's structure and ground state.", "Its volume ends 7% smaller and its cell's a ends 6% shorter than in the measured structure from which it began. The calculation leaves out thermal and zero-point expansion."]}, "run_times": {"this_property": ["r²SCAN single point (46 atoms, 24 k-points): 17 s on 4 vCPUs (AMD EPYC).", "r²SCAN single point (46 atoms, 88 k-points): 17 s on 16 vCPUs (AMD EPYC).", "r²SCAN single point with band energies, 2 runs (46 atoms, 24 k-points): 11 s (bands at 22 k-points) and 20 s (bands at 65 k-points) on 16 vCPUs (AMD EPYC).", "r²SCAN+SOC single point with band energies (46 atoms, 24 k-points, with a search for the band edges over many further k-points): 93 s on 16 vCPUs (AMD EPYC).", "Together these used 39 vCPU-minutes."]}}